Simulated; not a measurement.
{"formula": "Sr2YPt4Sn3", "space_group": "P-4m2", "property": "optical response and colour of a metal", "method": {"name": "r²SCAN", "program": "dft", "known_error": "In our tests on 21 metals, its reflectance near 633 nm missed the measured one by 4 percentage points in the median, but by 19 to 28 in copper, TiN and AuAl₂, and in an earlier test by 38 in VN."}, "notes": ["The spectrum is that of independent particles, without local fields or spin–orbit coupling. The free electrons' damping isn't calculated, but taken as 0.1 eV. The transitions between bands are smeared by 0.1 eV, and their lifetimes, which would smooth peaks and dips, are left out.", "A reflectance is a flat surface's at normal incidence, and the colour is that of its mirror reflection in daylight. They and ε are means over polarisations. The film is free-standing and has that mean ε, and the sunlight is AM1.5G. The sphere is far smaller than the wavelength, and a value for a range is a mean over photon energy. The dip is the lowest clear local minimum from 390 to 750 nm, and its place is only rough.", "The lowest plasmon is taken as the first energy at which ε₁ rises through zero with an ε₂ under 2, or under 5 if that zero is sharp. The strongest peak of energy loss can lie far higher. Over 8 eV ε₁ often grazes zero, so the plasmon can be many eV wide, and another zero could have counted. Its energy hasn't been tested against measurement."], "values": {"unscreened_plasma_energy_of_free_electrons_eV": 3.44, "least_unscreened_plasma_energy_over_polarisations_eV": 2.36, "polarisation_of_plasmon_and_onset": "across c", "lowest_plasmon_eV": 12.3, "interband_onset_eV": null, "reflectance_percent": {"450 nm": 41, "550 nm": 49, "633 nm": 49, "650 nm": 48}, "permittivity_at_633_nm": {"ε1": -1.9, "ε2": 11}, "dip_in_reflectance": {"wavelength_nm": 660, "reflectance_percent": 47}, "interband_ε2": {"0.5 eV": 71, "0.75 eV": 49, "1 eV": 30, "1.25 eV": 21, "1.5 eV": 19, "2 eV": 11, "3 eV": 8.9, "5 eV": 5.7}, "plasmonic_quality_−ε1/ε2_at_633_nm": 0.17, "colour_CIELAB": {"L*": 76, "a*": -1, "b*": 8, "C*": 8}, "sunlight_absorbed_by_an_opaque_piece_percent": 44, "daylight_through_a_10_nm_film_percent": 39, "width_of_hyperbolic_range_eV": 0.0, "absorption_of_a_small_sphere_in_water_um2_per_um3": {"400 to 700 nm": 23, "700 to 1350 nm": 8.3}, "mean_interband_ε2_from_800_to_2500_nm": 35}, "structure": {"cell": {"a": 4.645, "c": 11.096}, "sites": [["Sr", "2g", 0, 0.5, 0.2706], ["Y", "1a", 0, 0, 0], ["Pt", "1c", 0.5, 0.5, 0.5], ["Pt", "1d", 0, 0, 0.5], ["Pt", "2g", 0, 0.5, 0.8571], ["Sn", "1b", 0.5, 0.5, 0], ["Sn", "2g", 0, 0.5, 0.6203]], "relaxed_in": "r²SCAN", "starting_structure": "a calculated one from the Alexandria database"}, "ground_state": {"method": "r²SCAN", "program": "dft", "energy_above_hull_meV_per_atom": 55, "magnetic_order": "none"}, "notes_on_the_results": {"notes": ["The free electrons' plasma energy is 3.44 eV (3.9 across c and 2.4 along c). The plasmon is given for light polarised across c, where the crystal conducts best. That polarisation's ε₁ first rises through zero at 1.77 eV, but with an ε₂ of 8.3 that is too damped to count as a plasmon. The lowest zero that is sharp, or has little loss, is the plasmon at 12.30 eV.", "For light polarised across c, the ε₂ of the transitions between bands is already over 1 at 0.3 eV, the lowest energy that is looked at, so no onset is given. A clear window, in which it stays under 1 just above the plasmon, is looked for only where the plasmon lies under 5 eV.", "At 633 nm, by axis, ε is 4.9 + 10i across c and −16 + 13i along c. Depending on the polarisation, it reflects 37% across c and 75% along c, a contrast of 38 points.", "Between 0.5 and 5 eV, a small sphere of it in water absorbs with its most prominent peak at 2.80 eV, where its cross-section for each volume is 34 μm² per μm³ and ε is −2.3 + 5.7i for the polarisation that absorbs most. By 5 eV that cross-section has risen further, to 72. The sphere's plasmon needs ε₁ near −3.5 and a small ε₂.", "From 1.77 eV to 3.41 eV, ε₁ is negative for one polarisation and positive for another, and that is the widest of several such stretches. But to count as hyperbolic it has to be larger in size than ε₂ in both, and no such range is 0.05 eV wide. Within that stretch it comes nearest at 1.96 eV, where ε is 4.9 + 10i across c and −16 + 13i along c."]}, "run_times": {"this_property": ["r²SCAN single point with independent-particle optics (10 atoms, 256 k-points, 128-point k-mesh for the optics, 178 bands, k·p interpolation between the k-points): 2.7 min on 4 vCPUs (AMD EPYC)."]}}